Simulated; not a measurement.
{"formula": "In2SnTe", "space_group": "I-42d", "property": "second-order optical susceptibility", "method": {"name": "r²SCAN perturbation theory to third order, for the electrons at low frequency with the ions held, on the structure from r²SCAN+rVV10", "program": "The DFT code, with our own scripts for the figures over directions", "known_error": "The error of these figures isn't known, since our tests against measurement counted no such run."}, "notes": ["The response has local fields but no excitons, and keeps r²SCAN's own gap, which is about 0.1 eV on its k-mesh, though a mesh can miss the band edges.", "A direction in square brackets is a lattice vector's.", "The remaining notes are on the crystal's structure and ground state.", "With spin–orbit coupling a gap in r²SCAN+rVV10 is usually too narrow, so it needn't be nearer the real one than the gap without."], "caution": "Some of these results are doubtful; see the notes after them.", "structure": {"cell": {"a": 6.566, "c": 13.315}, "sites": [["In", "8d", 0.2298, 0.25, 0.125], ["Sn", "4a", 0, 0, 0], ["Te", "4b", 0, 0, 0.5]], "relaxed_in": "r²SCAN+rVV10", "starting_structure": "a calculated one from the Alexandria database"}, "values": {"powder_d_pm_per_V": null, "largest_d_with_pump_and_harmonic_polarised_alike_pm_per_V": null}, "ground_state": {"method": "r²SCAN+rVV10", "program": "dft", "energy_above_hull_meV_per_atom": 21, "magnetic_order": "none"}, "notes_on_the_results": {"notes": ["This run failed a check, so its figures are only in these notes, as calculated, and aren't given as values. In r²SCAN+rVV10 the gap is only 0.12 eV, which is too small for us to rely on a response of third order. In r²SCAN+rVV10 the least direct gap is only 0.12 eV, which is too small for us to rely on a response of third order.", "d = χ⁽²⁾/2 in pm/V, with x, y and z along a, b and c: d₁₄ = −1150, and symmetry gives the rest.", "Kurtz and Perry's root mean square over orientations, as for a powder, is 972 pm/V. With the pump and its harmonic polarised alike, d reaches 1327 pm/V, along [221].", "The electrons' refractive index at low frequency is 4.000 for light polarised across c and 4.177 along it. Miller's ratio, the powder's d over the cube of the mean susceptibility of 15.5, is 0.262 pm/V. The run bounds its own numerical error at 2.33 pm/V in an entry of d.", "Spin–orbit coupling, which this response leaves out, closes the crystal's calculated gap, and if it closes the real one these values don't hold.", "The remaining notes are on the crystal's structure and ground state.", "In r²SCAN+rVV10, a gap as narrow as this crystal's is often half the real one, or less."]}, "run_times": {"this_property": ["r²SCAN DFPT Raman tensors and χ⁽²⁾ with their ground state (8 atoms, 4×4×4 k-mesh, 7×7×7 k-mesh for the density and further k-points of its own for the field's response): 21 min on 16 vCPUs (AMD EPYC)."]}}